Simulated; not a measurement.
{"material": "amorphous In₅₈Ga₂₆Zn₁₁Zr₅ oxide", "family": "amorphous oxide semiconductors", "design": {"base": "In", "second": "Ga", "second_percent": 26, "third": "Zn", "third_percent": 11, "fourth": "Zr", "fourth_percent": 5}, "nominal_atomic_percent": {"Ga": 10.53, "In": 23.48, "O": 59.51, "Zn": 4.45, "Zr": 2.02}, "method": "One cell of this glass, which learned potentials quenched from the melt and DFT then relaxed. One cell's values scatter about the glass's. Springs kept the hot anions from pairing. So fast a quench leaves more disorder than a real glass has, and the composition may really crystallise or unmix. VASP then calculated the cells in r²SCAN+rVV10 at one k-point, without spin. A cell counts as relaxed if no force is over 0.15 eV/Å. A learned potential proposes how the ions follow a strain or a field, and directions in which it slides are pinned. That can leave one cell's modulus a fifth too high. The moduli are Voigt's averages, an upper bound. Neighbours are counted within 1.32 times the cation's usual distance to its three nearest anions, and their means are over the cations. The mean bond length averages each kind of bond's median. The formation energy is from the elements' crystals and molecules, whose runs had their own cutoff and k-meshes, with no correction. The electrons' responses are plain r²SCAN's. The spectrum is of independent electrons on a finer mesh, with the empty bands raised by HSE06's shift. Tauc's line is fitted where α is 30,000 to 200,000 per cm, and no gap is given where it ends well below the cells' lowest transitions. The index is at 633 nm, from ε∞ in a finite field, with that spectrum's dispersion.", "check_against_measurements": {"summary": "Against measurements on dense films and bulk glasses of oxides and oxynitrides, this method's mean error, and its root-mean-square error in a change, were: density 1% low and 5% (45 cases); Young's modulus 18% low and 21% (29 cases); index 1% high and 3% (34 cases); dielectric constant κ 3% low and 37% (76 cases); Tauc gap 13% low and 23% (31 cases, and 1 with no value). Over amorphous materials of all sorts, they were 1% high and 2% for 50 bond lengths, and 1% high and 13% for 53 coordination numbers. No formation energy or thermal conductivity was compared.", "properties": {"density": {"bar": "met", "least_change_taken_as_resolved": "12%"}, "Young's modulus": {"bar": "missed, with an error in a change of 21% (23% among films), against a bar of 11% and 64% for predicting no change", "least_change_taken_as_resolved": "26%"}, "refractive index": {"bar": "missed, with an error in a change of 4.1% among films, against a bar of 3.5% and 19% for predicting no change", "least_change_taken_as_resolved": "7%"}, "dielectric constant κ": {"bar": "missed, with an error in a change of 37% (45% among films), against a bar of 15% and 90% for predicting no change", "least_change_taken_as_resolved": "57%"}, "mean bond length": {"bar": "missed, with an error in a change of 2.7% among films, against a bar of 2% and 22% for predicting no change", "least_change_taken_as_resolved": "4%"}, "mean coordination number": {"bar": "missed, with an error in a change of 13% (15% among films), against a bar of 10% and 69% for predicting no change", "least_change_taken_as_resolved": "17%"}}}, "atoms_in_the_cell": {"Ga": 11, "In": 23, "O": 59, "Zn": 4, "Zr": 2}, "density_g_per_cm3": 6.083, "youngs_modulus_gpa": 89.691, "mean_coordination": 5.15, "mean_bond_length_angstrom": 2.072, "formation_energy_ev_per_atom": -1.894, "bulk_modulus_gpa": 74.831, "shear_modulus_gpa": 34.49, "failures": [], "structure_from_the_learned_potential": {"cubic_cell_side_angstrom": 10.976, "positions_angstrom": {"Ga": [[2.531, 7.426, 5.565], [3.33, 9.677, 3.32], [8.4, 7.461, 7.656], [9.117, 5.039, 1.548], [6.299, 2.264, 9.916], [1.317, 0.858, 1.826], [6.361, 5.635, 10.74], [0.408, 3.846, 0.314], [3.414, 5.76, 7.773], [2.106, 8.258, 9.394], [1.009, 8.49, 1.506]], "In": [[8.823, 4.111, 9.245], [5.734, 0.069, 7.604], [2.659, 2.686, 9.964], [3.686, 6.625, 0.261], [0.557, 10.556, 10.027], [7.879, 2.251, 6.382], [4.942, 1.065, 3.7], [9.503, 10.227, 2.596], [6.968, 7.914, 1.957], [4.118, 10.792, 0.236], [2.258, 10.528, 6.579], [0.085, 2.447, 7.458], [7.986, 10.248, 10.207], [0.563, 4.893, 5.63], [2.156, 2.108, 4.459], [5.551, 8.298, 9.373], [8.068, 5.437, 4.803], [9.742, 10.333, 7.066], [5.113, 4.411, 4.456], [4.074, 2.819, 7.1], [10.578, 8.127, 4.843], [4.072, 3.368, 1.554], [10.26, 2.567, 3.549]], "O": [[7.586, 8.575, 8.893], [5.781, 10.43, 9.67], [7.841, 0.198, 6.887], [2.058, 9.96, 2.015], [2.738, 6.566, 9.361], [4.159, 2.575, 5.036], [5.762, 9.659, 6.095], [1.833, 6.062, 6.777], [9.92, 6.136, 5.078], [3.8, 8.107, 4.153], [0.207, 2.422, 1.46], [4.745, 10.449, 2.249], [2.997, 1.762, 2.445], [0.621, 3.091, 9.499], [3.693, 0.756, 7.55], [8.857, 1.301, 2.547], [3.663, 8.862, 10.321], [3.266, 0.02, 4.666], [9.851, 3.073, 5.588], [4.879, 5.013, 0.628], [10.594, 8.395, 2.692], [6.245, 6.131, 3.954], [6.785, 8.769, 3.8], [7.814, 6.157, 0.954], [3.504, 3.996, 8.677], [5.67, 7.505, 0.409], [6.958, 4.019, 5.809], [10.698, 10.958, 0.961], [0.76, 8.532, 10.668], [1.413, 6.551, 4.27], [0.622, 0.926, 3.639], [2.18, 0.764, 10.817], [8.096, 9.48, 1.167], [9.837, 8.293, 6.936], [6.886, 4.007, 9.981], [7.699, 1.319, 10.687], [9.717, 10.682, 9.146], [6.058, 2.13, 8.019], [4.027, 7.476, 6.768], [5.654, 6.255, 9.033], [2.288, 7.144, 1.642], [1.443, 8.915, 5.534], [4.632, 4.891, 6.548], [0.959, 3.849, 3.819], [8.477, 5.678, 8.074], [9.349, 9.914, 4.709], [4.646, 1.97, 10.805], [9.1, 2.492, 8.103], [0.42, 0.55, 6.786], [5.674, 2.953, 2.82], [1.619, 9.652, 8.388], [1.752, 3.107, 6.373], [2.257, 4.177, 0.6], [10.937, 5.373, 1.471], [9.434, 3.779, 0.17], [6.862, 1.195, 4.587], [8.649, 4.113, 3.088], [3.516, 4.76, 3.132], [7.124, 6.985, 6.342]], "Zn": [[6.409, 5.366, 7.41], [9.4, 1.682, 0.651], [7.421, 10.309, 4.987], [7.427, 2.404, 3.003]], "Zr": [[5.59, 7.864, 5.237], [1.722, 5.444, 2.668]]}}, "structure_relaxed_by_dft": {"cubic_cell_side_angstrom": 10.94, "positions_angstrom": {"Ga": [[2.565, 7.418, 5.623], [3.297, 9.606, 3.332], [8.396, 7.427, 7.633], [9.086, 5.035, 1.536], [6.272, 2.271, 9.868], [1.318, 0.836, 1.816], [6.321, 5.65, 10.661], [0.416, 3.831, 0.319], [3.512, 5.775, 7.845], [2.029, 8.182, 9.363], [0.955, 8.446, 1.506]], "In": [[8.82, 4.089, 9.237], [5.709, 0.125, 7.552], [2.655, 2.656, 9.903], [3.677, 6.649, 0.286], [0.516, 10.505, 9.99], [7.857, 2.261, 6.358], [4.931, 1.044, 3.655], [9.424, 10.168, 2.597], [6.891, 7.865, 1.948], [4.095, 10.726, 0.213], [2.274, 10.5, 6.585], [0.075, 2.448, 7.424], [7.891, 10.168, 10.16], [0.63, 4.9, 5.641], [2.169, 2.093, 4.446], [5.413, 8.262, 9.157], [8.074, 5.445, 4.758], [9.716, 10.301, 7.034], [5.129, 4.416, 4.401], [4.056, 2.863, 7.038], [10.581, 8.097, 4.851], [4.07, 3.358, 1.521], [10.238, 2.549, 3.543]], "O": [[7.495, 8.503, 8.842], [5.71, 10.386, 9.585], [7.815, 0.21, 6.88], [2.024, 9.908, 2.026], [2.657, 6.484, 9.397], [4.169, 2.577, 4.996], [5.736, 9.662, 6.062], [1.91, 6.06, 6.807], [9.919, 6.109, 5.125], [3.805, 8.033, 4.185], [0.216, 2.4, 1.464], [4.722, 10.355, 2.226], [3.01, 1.742, 2.428], [0.62, 3.101, 9.451], [3.663, 0.805, 7.556], [8.831, 1.283, 2.547], [3.6, 8.814, 10.271], [3.285, 0.008, 4.664], [9.813, 3.037, 5.578], [4.866, 5.028, 0.64], [10.511, 8.328, 2.706], [6.265, 6.151, 3.87], [6.78, 8.765, 3.792], [7.782, 6.146, 0.935], [3.553, 3.979, 8.666], [5.673, 7.512, 0.303], [6.945, 4.024, 5.745], [10.642, 10.89, 0.972], [0.682, 8.469, 10.633], [1.426, 6.538, 4.294], [0.637, 0.912, 3.646], [2.154, 0.742, 10.773], [8.029, 9.431, 1.168], [9.856, 8.254, 6.944], [6.868, 4.015, 9.933], [7.647, 1.29, 10.645], [9.638, 10.607, 9.118], [6.045, 2.183, 7.954], [4.061, 7.591, 6.913], [5.509, 6.186, 8.93], [2.288, 7.149, 1.683], [1.477, 8.914, 5.503], [4.613, 4.956, 6.462], [0.967, 3.837, 3.823], [8.426, 5.64, 8.061], [9.337, 9.883, 4.722], [4.623, 1.952, 10.758], [9.064, 2.473, 8.089], [0.436, 0.555, 6.785], [5.667, 2.937, 2.779], [1.584, 9.601, 8.358], [1.768, 3.109, 6.369], [2.261, 4.148, 0.591], [10.913, 5.376, 1.459], [9.397, 3.736, 0.196], [6.828, 1.209, 4.585], [8.644, 4.103, 3.085], [3.52, 4.753, 3.108], [7.131, 6.955, 6.298]], "Zn": [[6.422, 5.306, 7.365], [9.361, 1.639, 0.642], [7.412, 10.3, 4.983], [7.417, 2.406, 3.004]], "Zr": [[5.607, 7.857, 5.232], [1.721, 5.434, 2.675]]}}, "run_times": ["melt and quench on the learned potential PET-MAD-S 1.6 (with VASP's single points, to correct its pressure), 6 runs (99 to 101 atoms): 1,960 to 4,488 s each on 16 vCPUs (AMD EPYC, Intel Xeon).", "r²SCAN+rVV10 relaxation in VASP, 6 runs (99 to 101 atoms): 899 to 7,767 s each on 16 vCPUs (AMD EPYC, Intel Xeon).", "r²SCAN response to a field in VASP, 4 runs (99 to 101 atoms): 1,217 to 3,669 s each on 16 vCPUs (AMD EPYC, Intel Xeon).", "r²SCAN+rVV10 force constants in VASP, 4 runs (99 to 101 atoms): 1,658 to 3,219 s each on 16 vCPUs (AMD EPYC, Intel Xeon).", "r²SCAN+rVV10 elastic constants in VASP, 6 runs (99 to 101 atoms): 2,679 to 5,154 s each on 16 vCPUs (AMD EPYC, Intel Xeon).", "HSE06 levels in VASP, 4 runs (99 to 101 atoms): 280 to 552 s each on 16 vCPUs (AMD EPYC, Intel Xeon).", "r²SCAN optical spectrum in VASP, 4 runs (99 to 101 atoms): 1,610 to 2,424 s each on 16 vCPUs (AMD EPYC, Intel Xeon)."]}